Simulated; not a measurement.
{"formula": "NaGaSn2Br6", "space_group": "R3", "property": "spin–orbit splittings at the band edges", "method": {"name": "r²SCAN with spin–orbit coupling", "program": "dft", "known_error": "In our tests on 11 semiconductors with no atom heavier than tellurium, r²SCAN's split-off energies were typically 5% under the measured ones (in Carrier and Wei, arXiv:cond-mat/0403409), while its gaps are usually too narrow, and its spin splittings have had only one test against measurement (Sakano et al., arXiv:1205.3005)."}, "notes": ["The bands, and so the gap, were made self-consistent with spin–orbit coupling, with no atom moved.", "Coordinates of k are in the reciprocal axes of the conventional cell.", "The remaining notes are on the crystal's structure and ground state.", "The gap of a halide in r²SCAN+rVV10 is typically 25 to 35% too narrow, by our tests.", "With spin–orbit coupling a gap in r²SCAN+rVV10 is usually too narrow, so it needn't be nearer the real one than the gap without."], "values": {"r²SCAN_gap_without_the_coupling_eV": 2.66, "r²SCAN_gap_with_the_coupling_eV": 2.44, "valence_top_at": "near k = (0.02, 0.02, 0)", "conduction_bottom_at": "near k = (0.06, 0.06, 0.19)", "valence_spin_splitting_meV": 23, "valence_spin_splitting_coefficient_α_eV_Å": 0.34, "conduction_spin_splitting_meV": 180, "conduction_spin_splitting_coefficient_α_eV_Å": 0.88}, "structure": {"cell": {"a": 7.789, "c": 19.247}, "sites": [["Na", "3a", 0, 0, 0], ["Ga", "3a", 0, 0, 0.4898], ["Sn", "3a", 0, 0, 0.199], ["Sn", "3a", 0, 0, 0.6917], ["Br", "9b", 0.0234, 0.2999, 0.6019], ["Br", "9b", 0.0644, 0.69, 0.7747]], "relaxed_in": "r²SCAN+rVV10", "starting_structure": "a calculated one from the Alexandria database"}, "ground_state": {"method": "r²SCAN+rVV10", "program": "dft", "energy_above_hull_meV_per_atom": 93, "magnetic_order": "none"}, "notes_on_the_results": {"notes": ["Without the coupling, neither edge is a threefold level that lies clear of the other bands, so no split-off energy is given.", "Spins at the valence edge: the band's two branches lie 23 meV apart. The edge lies 0.034 Å⁻¹ from Γ, where time reversal makes them meet, and 3.4 meV higher than the band there. Near Γ they part by 2αk, with a linear coefficient α of 0.34 eV Å across [0 0 1] and 0.08 along it. The spins mix Rashba's pattern with a radial one. Their component along any one axis makes up at most 49% of their squared length, with each direction of k weighted by its splitting squared. Rashba's pattern makes up 78% of the spins' squared length, with the same weights.", "Spins at the conduction edge: the band's two branches lie 182 meV apart. The edge lies 0.118 Å⁻¹ from Γ, where time reversal makes them meet, and 42 meV lower than the band there. Near Γ they part by 2αk, with a linear coefficient α of 0.88 eV Å along [0 0 1] and 0.81 across it. The spins keep mostly to one axis, along [0 0 1]. Their component along it makes up 99% of their squared length, with each direction of k weighted by its splitting squared. But the spin–orbit field that splits the branches keeps less to one axis than the spins do, since they follow it more fully along some axes than along others. The field's share, which is the largest α² over the sum of α² along α's three principal axes, is 37%, and counts as the overall share. Rashba's pattern makes up 0% of the spins' squared length, with the same weights."]}, "run_times": {"this_property": ["r²SCAN single point, 2 runs (10 atoms): 8 s (3×3×3 k-mesh) and 15 s (5×5×5 k-mesh) on 4 vCPUs (Intel Xeon).", "r²SCAN single point with band energies, 3 runs (10 atoms, 3×3×3 k-mesh): from 10 s (bands at 7 k-points) to 25 s (bands at 47 k-points) on 4 vCPUs (Intel Xeon), summing to 49 s.", "r²SCAN+SOC single point with band energies (10 atoms, 3×3×3 k-mesh, with a search for the band edges over many further k-points): 21 s on 16 vCPUs (Intel Xeon).", "Together these used 10 vCPU-minutes."]}}